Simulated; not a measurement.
{"material": "amorphous Ga₇₈Sn₂₂ oxide", "nominal_atomic_percent": {"Ga": 29.89, "O": 61.69, "Sn": 8.43}, "how_its_cells_were_made": "The learned potential PET-MAD-S 1.6 cooled 6 melts of about 100 atoms (starting temperature 3100 to 3900 K) at 69 to 85 K/ps, with its pressure corrected to DFT's, to 45% of their starting temperature, and then to 300 K in a few ps. VASP, in r²SCAN+rVV10 without spin, then relaxed each glass's atoms and volume at 0 K. Springs kept the hot anions from pairing. So fast a quench leaves more disorder than a real glass has, and the composition may really crystallise or unmix.", "cell": "Number 3 of 6. One cell's values scatter about the glass's.", "atoms_in_the_cell": {"Ga": 30, "O": 61, "Sn": 8}, "structure": {"method": "A learned potential's quench, last relaxed in r²SCAN+rVV10 by our DFT code.", "cubic_cell_side_angstrom": 10.63, "positions_angstrom": {"Ga": [[2.75, 1.19, 5.09], [5.25, 3.8, 9.36], [5.26, 1.88, 1.1], [10.46, 1.22, 1.72], [0.03, 6.97, 4.42], [1.61, 3.89, 8.31], [0.29, 2.06, 6.22], [5.76, 5.82, 0.74], [5.3, 7.06, 3.9], [4.34, 9.97, 2.82], [7.42, 0.04, 8.23], [9.48, 8.14, 7.26], [8.34, 1.92, 4.27], [10.02, 9.76, 9.76], [7.59, 3.59, 1.44], [0.21, 6.44, 9.9], [7.74, 3.29, 7.13], [6.57, 8.23, 9.27], [2.48, 2.7, 2.34], [10.54, 10.19, 4.22], [0.4, 4.14, 1.06], [3.7, 6.54, 8.57], [9.7, 5.31, 7.18], [4.33, 9.75, 7.46], [5.17, 4.64, 6.31], [1.87, 8.98, 8.56], [2.17, 4.71, 5.55], [5.78, 1.14, 6.09], [2.62, 8.66, 5.06], [4.88, 3.43, 3.83]], "O": [[0.9, 8.56, 4.43], [9.31, 0.77, 3.26], [2.0, 7.18, 9.16], [6.92, 0.7, 4.62], [7.21, 1.83, 0.88], [3.3, 1.56, 1.11], [2.27, 4.42, 1.57], [9.4, 0.11, 0.64], [5.66, 0.27, 1.99], [8.07, 3.51, 3.36], [6.93, 7.22, 0.11], [8.25, 4.78, 6.03], [3.6, 1.99, 3.62], [4.7, 6.37, 2.19], [8.01, 8.78, 8.17], [5.5, 3.4, 2.15], [3.1, 10.16, 4.16], [9.42, 3.08, 0.7], [1.44, 7.15, 1.86], [9.87, 8.1, 0.09], [9.29, 6.62, 3.31], [6.17, 4.29, 7.79], [3.21, 10.38, 8.84], [9.05, 3.78, 8.32], [7.33, 5.62, 2.1], [3.41, 4.53, 4.12], [0.82, 10.4, 2.48], [7.91, 8.93, 2.31], [6.93, 1.69, 7.5], [4.99, 2.02, 9.89], [2.86, 8.7, 6.88], [5.47, 8.96, 3.88], [3.6, 5.44, 6.91], [3.99, 0.76, 6.4], [0.78, 4.57, 9.8], [9.11, 9.44, 5.29], [0.9, 4.91, 6.97], [5.78, 5.24, 4.61], [3.21, 3.2, 8.7], [0.94, 0.54, 5.41], [10.01, 5.7, 0.83], [0.64, 2.72, 2.47], [5.51, 2.94, 5.5], [1.21, 5.62, 4.22], [0.69, 2.24, 8.01], [0.11, 9.23, 8.03], [0.94, 1.79, 10.54], [6.7, 10.02, 9.93], [9.65, 6.59, 8.5], [4.92, 8.0, 8.45], [9.81, 6.85, 6.02], [9.13, 0.62, 8.81], [7.07, 7.3, 4.68], [3.48, 7.21, 4.34], [3.61, 9.1, 1.42], [4.49, 5.49, 9.87], [6.09, 10.02, 6.95], [1.89, 2.86, 5.66], [6.62, 4.32, 10.61], [1.23, 9.73, 10.25], [9.14, 2.29, 5.88]], "Sn": [[8.64, 7.09, 1.39], [2.91, 1.51, 9.77], [1.69, 9.01, 1.39], [7.39, 9.28, 4.34], [7.46, 10.52, 1.1], [7.82, 5.44, 4.16], [9.89, 2.36, 9.47], [2.75, 5.97, 2.8]]}}, "density": {"method": "The volume that VASP's r²SCAN+rVV10 gave after the learned potential's quench.", "known_error": "It was 4% from the measured density (root mean square) in 45 oxide glasses and dense films.", "g_per_cm3": 5.55}, "thermal_conductivity": {"method": "Calculated by the harmonic theory of Allen and Feldman, in r²SCAN+rVV10 without spin, by our plane-wave PAW DFT code. That relaxed the cell's atoms again at its volume, to 0.003 eV/Å, and found its force constants by perturbation theory, at 500 eV and Γ. They were interpolated to 4×4×4 wavevectors, with the long-ranged forces of the Born charges. A mode's diffusivity sums its couplings to the others by the heat flux, and we gave that sum's delta function a Gaussian's standard deviation of 1.1 meV, which is four spacings of the lower half of the modes. The modes have Bose–Einstein statistics, and the structure is frozen at every temperature. Anharmonicity, the long free paths of sound waves, any electrons' heat and a film's interfaces are left out.", "known_error": "It usually reads low, and it failed its check on films. For about 55 bulk oxide glasses at room temperature, it gave a median 0.8 of the measured value, and 0.65 to 1.1 for eight in ten. About a quarter of those were measured as diffusivities, which we multiplied by our own heat capacities. For 19 oxide and nitride films the median was 0.8 too, but that range was 0.5 to 1.6, and it predicted the changes between one laboratory's films no better than assuming none. In–Zn and In–Ga–Zn oxides read 0.45 to 0.75, and no oxide of Hf or Zr could be checked. Other temperatures are nearly unchecked, and the cold values can be much lower still, as Si₃N₄'s was at 100 K.", "at_300_k_w_per_m_k": 0.863, "along_x_y_and_z_at_300_k_w_per_m_k": [0.896, 0.936, 0.756], "by_temperature_w_per_m_k": {"100 K": 0.446, "150 K": 0.611, "200 K": 0.725, "250 K": 0.806, "300 K": 0.863, "400 K": 0.934, "500 K": 0.973, "600 K": 0.997}}, "dielectric_response": {"method": "Perturbation theory in r²SCAN+rVV10 by our DFT code, on a shifted 2×2×2 mesh, with the ions' part from the harmonic modes at Γ. One soft mode can dominate that part in a cell.", "known_error": "These weren't themselves checked against measurements. In 356 oxide cells both constants were a median 2% above those of a method in VASP, whose static constant erred by about 25% against measured oxides. That one was 1.6 to 1.8 times too high for five of nine films with much La or Zr, and only 0.4 to 0.6 of the four highest measured constants, those of Nb₂O₅, SrTa₂O₆, LaLuO₃ and a bismuth borate.", "electronic_dielectric_constant": 3.77, "static_dielectric_constant": 14.3, "mean_born_charges_e": {"Ga": 3.01, "O": -2.0, "Sn": 3.96}}, "run_times": ["r²SCAN+rVV10 relaxation, perturbation theory with a field and Allen–Feldman sums in our DFT code (99 atoms): 592 s on 16 vCPUs (AMD EPYC)."]}